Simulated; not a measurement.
{"formula": "TaMoN", "space_group": "P4/nmm", "property": "barrier to an atom's migration", "of": {"atom": "N", "mechanism": "vacancy", "path": "the easiest"}, "method": {"name": "r²SCAN in a supercell, on paths from nudged elastic bands in the learned potential PET-MAD", "program": "The DFT code, with UPET 0.3.1 and ASE 3.30 for the paths"}, "notes": ["The barrier is the least energy, above the lowest form of one isolated vacancy, at which the hops that were found join into an endless path. The energy to make the vacancy, its binding to other defects, and zero-point motion are left out.", "The supercell has 48 atoms and repeats every 8.7 Å, with the crystal's lattice held. The vacancy is neutral, since the crystal is a metal.", "The potential's own figures and the size corrections come from structures that the learned potential PET-MAD relaxed and DFT didn't. The potential was trained on r²SCAN.", "Each energy has its own size correction, for the strain between the defect and its periodic copies, which the potential finds in a cell of 288 atoms.", "The search follows a limited number of forms and hops, and can miss a lower path.", "Fixed settings of the search for hops, unless a run says otherwise: BFGS relaxes the defect's forms to 0.015 eV/Å or for 150 steps, whichever comes first. Each hop is first relaxed halfway along, in up to 5 of the roomiest ways past the atoms in between. Only hops that may bear on a barrier, and a few more, get a band, by one of those ways. Another way gets one only if its middle lies below that band's top, so a lower way can be missed. A band starts with 5 to 9 images between its ends, and has springs of 1 eV/Å² and the improved tangent. FIRE moves it to 0.3 eV/Å or for 25 steps, and then, with its top image climbing and looser limits for the others, to 0.04 eV/Å or for 80 steps. A band that passes a resting place is split there. A top image that hasn't settled is then moved on its own, by BFGS. A hop is given up if its ends relax to other places, if over 0.12 eV/Å is left on its top image, or if an atom jumps over 2.2 Å between images. In a larger cell BFGS relaxes each form and saddle to 0.01 eV/Å or for 110 steps, with a saddle kept from moving along its band. Any band still running 120 minutes into the search is stopped, and so is any relaxation at 180 minutes.", "Fixed settings of DFT's correction of a hop: it takes up to 10 quasi-Newton steps, which start from the potential's force constants and move no atom over 0.2 Å. They end once the next is predicted to change the energy by under 0.02 eV, or 0.06 after the last that is allowed, and that change is added. A saddle whose first forces reach 0.15 eV/Å (rms) is also tested by a step off it, if any step is left.", "The values leave out spin–orbit coupling."], "caution": "Some of these results are doubtful; see the notes after them.", "values": {"barrier_eV": 3.13, "path_crosses_the_crystal": "in the ab plane", "hops_calculated_in_DFT": [{"between": "two N sites", "length_Å": 2.9, "direction": "along ⟨221⟩", "saddle_above_the_lowest_form_eV": 3.13}, {"between": "two N sites", "length_Å": 3.08, "direction": "along a", "saddle_above_the_lowest_form_eV": 3.23}], "neighbours_of_the_moving_atom": {"at_the_limiting_saddle": "3 Ta at 1.92 to 2.14 Å, 1 more Ta at 2.31 Å and 2 N at 2.41 to 2.47 Å", "nearest_other_atom_there": "N at 2.94 Å", "nearest_Ta_there_had_they_not_moved": "1.74 to 2.28 Å", "nearest_Ta_when_it_is_on_its_lattice_site": "5 at 2.20 to 2.26 Å"}, "size_correction_in_the_barrier_eV": -0.01, "by_the_learned_potential_alone": {"barrier_eV": 3.31, "energies_along_the_limiting_hop_without_size_correction_eV": [0.0, 1.08, 2.95, 3.33, 2.85, 0.67, 0.03], "limiting_hop_bows_by_Å": 0.5}}, "structure": {"origin_choice": 2, "cell": {"a": 3.077, "c": 7.813}, "sites": [["Ta", "2c", 0.25, 0.25, 0.1663], ["Mo", "2c", 0.25, 0.25, 0.597], ["N", "2c", 0.25, 0.25, 0.8768]], "relaxed_in": "r²SCAN", "starting_structure": "a measured one from the Crystallography Open Database"}, "ground_state": {"method": "r²SCAN", "program": "dft", "energy_above_hull_meV_per_atom": 19, "magnetic_order": "none"}, "notes_on_the_results": {"notes": ["On the potential's vacancy and saddle, r²SCAN found forces of 0.29 eV/Å (rms). Relaxing them in r²SCAN moved atoms by up to 0.07 Å. That took 1 step for the vacancy and 1 step for the saddle.", "No barrier is given for all three directions, since N's sites don't join up in all three directions by hops of up to 6.2 Å, the longest that the search follows.", "The potential's own barrier is rough, as any over 3 eV is, since a potential learns few cells that are so squeezed.", "In the supercell the potential has 3.33 eV for the saddle that limits its own easiest path, and on the same structures, with no atom moved, a second potential, PET-OMat, has 3.42 eV."]}, "run_times": {"this_property": ["The learned potential PET-MAD, relaxations and nudged elastic bands for a vacancy's hops, then single points of the smaller cell in PET-OMat (47 atoms, at least 2 paths, minima and saddles relaxed again with 287 atoms): 6.6 min on 16 vCPUs (AMD EPYC).", "The learned potential PET-MAD, finite-difference Hessian to precondition DFT's steps, 3 runs (47 atoms): 32 to 34 s each on 4 vCPUs, summing to 99 s.", "r²SCAN single point, 9 runs (47 atoms, 5×5×5 k-mesh): 34 s to 6.2 min each on 16 vCPUs (AMD EPYC), summing to 17 min.", "Together these used 6.4 vCPU-hours."]}}